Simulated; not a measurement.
{"formula": "Na2I3Br6", "space_group": "C2/c", "property": "Bader charges", "method": {"name": "r²SCAN+rVV10, with Bader's analysis of the density", "program": "our DFT code", "known_error": "In our tests on over 100 crystals, our DFT code's and VASP's mean charges of an element differed by 0.01 e in the median, and by about 0.3 e at most, in perchlorates, where our DFT code's match a calculation with all the electrons."}, "notes": ["A Bader charge is not an oxidation state: in a salt it's usually smaller, and in an alloy it also counts how the atoms share the space.", "Our own script averages the atoms' charges, and gives any maximum of the density on a bond between two like atoms of a non-metal or metalloid to those atoms.", "Electrons between the atoms, as in an electride, count as an atom's unless the density has a maximum there.", "The values leave out spin–orbit coupling."], "caution": "The crystal's structure or ground state is in some doubt; see the notes after the results.", "structure": {"cell": {"a": 11.598, "b": 7.748, "c": 17.209, "beta": 102.75}, "sites": [["Na", "8f", 0.0817, 0.253, 0.0032], ["I", "4e", 0, 0.0629, 0.25], ["I", "8f", 0.1676, 0.4367, 0.7538], ["Br", "8f", 0.0645, 0.0657, 0.4095], ["Br", "8f", 0.1222, 0.4251, 0.5937], ["Br", "8f", 0.2197, 0.4607, 0.9132]], "relaxed_in": "r²SCAN+rVV10", "starting_structure": "a calculated one from the Alexandria database"}, "values": {"mean_charges_e": {"Na": 0.87, "I": 0.34, "Br": -0.46}, "mean_basin_volumes_Å3": {"Na": 9.5, "I": 41.6, "Br": 38.9}}, "ground_state": {"method": "r²SCAN+rVV10", "program": "our DFT code", "energy_above_hull_meV_per_atom": 48, "magnetic_order": "none"}, "notes_on_the_results": {"notes": ["The remaining notes are on the crystal's structure and ground state.", "The ground state's Fermi level lies about 0.4 eV below a gap of about 1.0 eV, with 2 holes between them for every 22 atoms.", "In our runs, under 1% of the halogen-rich crystals that began from a measured structure were metals without moments. So the real crystal may distort, split its valences or take moments, and have a gap, though HSE06 seldom opened one in such a metal's own structure."]}, "run_times": {"this_property": ["Our DFT code, r²SCAN+rVV10 single point with Bader charges (22 atoms, 147 k-points): 34 s on 16 vCPUs (Intel Xeon)."]}}